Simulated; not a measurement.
{"formula": "ZrWCr", "space_group": "Imma", "property": "magnetic ground state among collinear orders", "method": {"name": "r²SCAN", "program": "dft", "known_error": "On metals of V to Ni other than oxides and halides in our tests, it told rightly whether a magnet has a net moment or is an antiferromagnet in 82 of 96, made strong magnets' net moments 14% too large on average, and gave moments to 13 of 22 that have no magnetic order. Its competing phases and elements may have used any of our builds. Put on one zero, their energies agreed within 0.13 meV per atom in nine of ten, but about one magnetic run in fifty ended in another state."}, "notes": ["The moments are spins alone, and a site's is that within a sphere whose radius is about 0.4 of its atom's shortest bond.", "The values with spin–orbit coupling rest on a further run, with no atom moved and the spins started along c. All the others leave it out.", "r²SCAN puts the magnetic metals Cr, Fe and Co too low in energy beside many of their compounds, so one that has been made can seem unstable, most of all where that element is among its competing phases.", "Plain r²SCAN's moments in the antiferromagnetic metals that we tested were about right where the measured ones are large, but 1 to 2 μB too high where those are about 2 μB or less. Plain r²SCAN also gives moments, small or large, to many metals that have no magnetic order."], "caution": "Some of these results are doubtful; see the notes after them.", "values": {"magnetic_order": "antiferromagnetic", "kind_of_order_is_decided_in_this_method": true, "net_moment_μB_per_formula_unit": 0.0, "site_moments_μB": {"Cr": [1.84, -1.84]}, "with_spin_orbit": {"sizes_of_spin_moments_μB": {"Cr": 1.84}}, "without_it_on_the_same_k_points": {"sizes_of_spin_moments_μB": {"Cr": 1.85}}, "list_of_orders": [{"order": "the ground state's order (spins opposed in all of the Cr–Cr pairs at 2.60 Å and none at 4.59 Å)", "energy_meV_per_magnetic_atom": -77}, {"order": "spins opposed in all of the Cr–Cr pairs at 2.60 Å and all at 4.59 Å", "energy_meV_per_magnetic_atom": -60}, {"order": "spins opposed in half of the Cr–Cr pairs at 2.60 Å and half at 4.59 Å (1.2 μB on Cr)", "energy_meV_per_magnetic_atom": -10.3}, {"order": "no moments", "energy_meV_per_magnetic_atom": 0}]}, "structure": {"cell": {"a": 5.202, "b": 5.261, "c": 7.511}, "sites": [["Zr", "4e", 0, 0.25, 0.6248], ["W", "4a", 0, 0, 0], ["Cr", "4c", 0.25, 0.25, 0.25]], "relaxed_in": "r²SCAN", "starting_structure": "a calculated one from the Materials Project"}, "ground_state": {"method": "r²SCAN", "program": "dft", "energy_above_hull_meV_per_atom": 93}, "notes_on_the_results": {"notes": ["By their coarse meshes of k-points, the list's energies can be several meV off.", "Spins are opposed in all of the Cr–Cr pairs at 2.60 Å. The spins form alternating (100) layers, 2.6 Å apart.", "This is the lowest state found from 25 collinear starts. The list's distances and energies, per Cr, are from rougher runs with fewer k-points, on one structure close to the final one. With the two compared states relaxed and with the full k-points, this state lies 49 meV per Cr below the state without moments."]}}